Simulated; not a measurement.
{"material": "amorphous Sc₀.₉Sn₀.₁O₁.₅₅ on monolayer WS₂", "family": "amorphous insulators on monolayer channels", "design": {"channel": "WS2", "host": "Sc", "guest": "Sn", "share": 0.1, "nitrogen": 0}, "what": "band alignment of amorphous Sc₀.₉Sn₀.₁O₁.₅₅ and monolayer WS₂, as the mean of 9 stacks", "method": "A stack is periodic, with one perfect trigonal prismatic sheet of 12 formula units between the two faces of a film of the insulator. The film was melted and quenched alone by the learned potential PET-MAD, with every mass set to 25 u, and four hydrogens on each face, which extra anions balance (two H₂O in an oxide). Restraints kept it within 21 Å, the anions apart, and each hydrogen on an anion near its face. That potential, with D3's dispersion, laid the sheet on the film and set the stack's height. Then r²SCAN+rVV10 relaxed its atoms for up to about eight steps at Γ, and r²SCAN at one other k-point lined up the sheet and the film's middle by the potentials at their atoms. The insulator's edges are medians over 6 cells of the glass alone, which PET-MAD quenched and r²SCAN relaxed. They are from PBE0 with 1/ε∞ of exact exchange, in one snapshot of PET-MAD's zero-point and 300 K vibrations. The sheet is cut from the 2H crystal, as r²SCAN+rVV10 relaxes that. Its edges are the free sheet's in HSE06, each moved as spin–orbit coupling moves r²SCAN's. The code is our DFT code, but for the crystal, the spin–orbit shifts and the glass's ε∞, which are VASP's. VASP is version 6.6.1, in our patched build r9 for the channel, and our patched build r10 for the permittivity. Stacks and cells of the glass are tested by their structures, with limits of our own, and those that fail are left out of the means. A stack fails if its film flew apart in the melt, if its film is polarised, if it holds a molecule of N₂, or if it partly crystallised. A cell of the glass fails for either of the last two reasons, and also counts as partly crystallised if neighbouring cations' bond-order vectors q₆ overlap by over 0.5 on average. One with a bond between two anions is also run in r²SCAN on 2×2×2 k-points, and fails unless it has a gap of at least 0.5 eV there. Any that fail several tests are counted under only one. The method's own check against measurements was made without these tests. A film counts as polarised if its ions' formal charges, such as −2 for O, add up to a dipole of over 15 e Å, or if its potential varies by over 1 eV with depth. That potential is r²SCAN's at the atoms, less the bulk glass's, averaged over each of six layers 3 Å deep, and without the part that the two surfaces share in the median of this design's films. PET-MAD gives forces in two ways, as the gradient of its energy and by a quicker direct prediction, which needn't agree with it. The glass alone was quenched with the gradient. The stacks, and the glasses in the method's own check against measurements, were quenched with the direct forces. In 5 of the 9 stacks that count, a cation is bonded to only a few of the film's anions, all on one side, and so may be reduced. The optical permittivity is from r²SCAN in VASP.", "check_against_measurements": {"summary": "This method failed its check, against 20 barriers for holes by photoemission on MoS₂ and WS₂ of one or more layers. A change of insulator was 1.31 eV off (root mean square), where 0.5 was allowed and predicting no change gives 1.28. The values were 1.0 eV off, and the worst, one each of TiO₂ and ZnO, 2.5 eV. Three changes of channel on silica were 0.95 eV off, against 0.57. Six conduction edges by internal photoemission were from 0.4 eV too low to 1.4 eV too high. These figures are from before hydrogen was tethered to the anions in the melt. The channel's gap, which the barrier for electrons subtracts, is unchecked, as are the density, the permittivity and the bonds.", "properties": {}}, "caveats": ["A stack has a gap if r²SCAN gives it over 0.3 eV at its one k-point. The others are averaged in, and the mean is unsound if they are the majority.", "By our own rule, a cell is partly crystallised if its cations' strongest Bragg peak is over half a perfect crystal's. Glassy ones have 0.15 to 0.4 of it, and some lie between.", "The hybrid's gaps of these glasses can miss those of real films by about 2 eV either way. Silica's is 9.9 eV against a measured 8.9 (Afanas'ev and Stesmans, 2000).", "The quick quench leaves defects in some films, such as molecules of water, or silicon with under four anions."], "caution": "Some of these results are doubtful; see the notes after them.", "percent_of_stacks_with_a_gap": 66.667, "channel_gap_ev": 2.09, "values": {"electron_barrier_ev": null, "hole_barrier_ev": null, "insulator_gap_ev": 5.386, "density_g_cm3": 4.028, "optical_permittivity": 4.208}, "standard_errors_of_sampling": {"electron_barrier_ev": null, "hole_barrier_ev": null, "insulator_gap_ev": 0.161, "density_g_cm3": 0.066, "optical_permittivity": 0.052}, "standard_deviation_between_stacks_ev": null, "with_the_glass_edges_from": {"r2scan": {"electron_barrier_ev": null, "hole_barrier_ev": null}, "hse06": {"electron_barrier_ev": null, "hole_barrier_ev": null}, "dielectric_dependent_pbe0_at_rest": {"electron_barrier_ev": null, "hole_barrier_ev": null}}, "tests_of_the_structures": {"stacks": {"calculated": 16, "passed": 9, "polarised": 7}, "cells_of_the_glass": {"calculated": 6, "passed": 6}}, "estimate_for_four_sheets": {"how": "No such stack was calculated. Four free sheets' edges are placed by the potentials at their outermost sheet's atoms, in the monolayer's line-up. They are from a 6×6 k-mesh, which can widen the gap by about 0.1 eV.", "electron_barrier_ev": null, "hole_barrier_ev": null, "channel_gap_ev": 1.674}, "definitions": "The barrier for holes is the channel's valence edge less the insulator's, and that for electrons is the insulator's conduction edge less the channel's. By our own rule, the glass's valence edge passes over one filled level for every 20 anions, which in oxides usually puts it 0.2 to 0.7 eV under the highest, and with nitrogen can put it further. Its conduction edge passes over up to as many empty levels that are spread over fewer than ten atoms.", "notes_on_the_results": {"caveats": ["The barriers rest on the dipoles of the film's faces, which the potential and the assumed amount of hydrogen set, and the standard errors leave that out. The potential feels no long-range field, and nothing keeps a film unpolarised. So a stack's barriers are for the film's middle, between faces whose own can differ by up to 1 eV in the stacks that count. An insulator that is grown on a sheet may meet it quite differently, and its screening of the sheet's gap isn't included."], "why_null": "Values of electron_barrier_ev, hole_barrier_ev and standard_deviation_between_stacks_ev that aren't known to be sound are left out."}, "run_times": ["r²SCAN and HSE06 on the channel in our DFT code, 2 runs (3 to 12 atoms): 22 to 28 s each on 16 vCPUs (AMD EPYC, Intel Xeon).", "melt and quench of the film with PET-MAD, 16 runs (132 atoms): 838 to 2,862 s each on 4 vCPUs (AMD EPYC, Intel Xeon).", "relaxation of the sheet on the film with PET-MAD and D3, 16 runs (168 atoms): 431 to 943 s each on 4 vCPUs (AMD EPYC).", "r²SCAN+rVV10 relaxation of the stack in our DFT code, 16 runs (168 atoms): 78 to 245 s each on 16 vCPUs (AMD EPYC, Intel Xeon).", "melt, quench and vibrations of the glass with PET-MAD, on its energy's gradient, 6 runs (107 atoms): 2,018 to 3,438 s each on 4 vCPUs (AMD EPYC, Intel Xeon).", "r²SCAN relaxation of the glass in our DFT code, 6 runs (107 atoms): 91 to 719 s each on 16 vCPUs (AMD EPYC).", "levels of the glass in our DFT code, once with HSE06 and twice with dielectric-dependent PBE0, 6 runs (107 atoms): 238 to 721 s each on 16 vCPUs (AMD EPYC, Intel Xeon)."]}